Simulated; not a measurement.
{"formula": "Cs2SiSe4", "space_group": "C2/m", "property": "effective masses", "method": {"name": "r²SCAN+rVV10 without spin–orbit coupling or phonons, as the bare bands' conductivity masses, averaged over each edge's carriers at 300 K", "program": "The DFT code and BoltzTraP2 26.3.1", "known_error": "In our tests against HSE06 with spin–orbit coupling, r²SCAN's mean masses were 8% off for the electrons of 12 semiconductors and 13% off for the holes of nine, which were mostly too light."}, "notes": ["A carrier's mass is the harmonic mean over directions.", "The distance to the next band is the least at one k-point, among the states within 0.1 eV of the edge.", "Coordinates of k are in the reciprocal axes of the conventional cell.", "The remaining notes are on the crystal's structure and ground state.", "The gap in r²SCAN+rVV10 is typically 20 to 30% too narrow, by our tests."], "values": {"electron_mass_mₑ": 2.1, "electron_masses_by_direction_mₑ": {"along b": 1.4, "at 12° from the normal to the bc plane": 1.7, "at 12° from c": 7.1}, "electron_density_of_states_mass_mₑ": 2.9, "effective_density_of_conduction_states_at_300_K_per_cm3": 1.3e+20, "conduction_bottom_at": "zone-boundary point k = (1, 0, −0.5)", "distance_to_the_next_conduction_band_eV": 0.13, "hole_mass_mₑ": 1.2, "hole_masses_by_direction_mₑ": {"along b": 0.48, "at 9° from a": 3.5, "at 9° from the normal to the ab plane": 15}, "hole_density_of_states_mass_mₑ": 3.1, "effective_density_of_valence_states_at_300_K_per_cm3": 1.4e+20, "valence_top_at": "zone-boundary point k = (1, 0, 0)", "distance_to_the_next_valence_band_eV": 0.05}, "structure": {"cell": {"a": 15.162, "b": 7.577, "c": 10.027, "beta": 121.97}, "sites": [["Cs", "4i", 0.0878, 0, 0.3522], ["Cs", "4i", 0.3407, 0, 0.2186], ["Si", "4i", 0.3435, 0, 0.7997], ["Se", "4i", 0.1869, 0, 0.7687], ["Se", "4i", 0.3731, 0, 0.6072], ["Se", "8j", 0.0887, 0.2554, 0.0361]], "relaxed_in": "r²SCAN+rVV10", "starting_structure": "a measured one from the Crystallography Open Database"}, "ground_state": {"method": "r²SCAN+rVV10", "program": "dft", "energy_above_hull_meV_per_atom": 0, "magnetic_order": "none"}, "run_times": {"this_property": ["r²SCAN+rVV10 single point with band energies, 6 runs (14 atoms, 24 k-points): from 15 s (bands at 35 k-points) to 43 s (bands at 320 k-points) on 16 vCPUs (AMD EPYC), summing to 2.8 min.", "r²SCAN+rVV10 single point with band energies (14 atoms, 24 k-points, bands at 1 k-point): 14 s on 4 vCPUs (AMD EPYC).", "BoltzTraP2, band interpolation and Boltzmann transport (14 atoms, 8 bands, 748 irreducible k-points): 16 s on 4 vCPUs (AMD EPYC).", "Together these used 46 vCPU-minutes."]}}